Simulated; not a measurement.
{"formula": "Ni2ZnAl", "space_group": "Fm-3m", "property": "plasma frequency and Fermi velocity", "method": {"name": "r²SCAN", "program": "The DFT code and BoltzTraP2 26.3.1", "known_error": "In our tests on 28 metals, its plasma frequencies missed the measured ones by 13% in the median and were mostly too high, most of all in the magnets Fe and FeSn, at 1.7 and 2.6 times the measured."}, "notes": ["BoltzTraP2 interpolated the bands from 145 irreducible k-points. The sums over the Fermi surface are at 300 K, without spin–orbit coupling. The plasma frequency is Drude's, unscreened. All electrons are taken to have one mean free path λ, which isn't calculated. Correlations that make electrons heavier are left out."], "caution": "The crystal's structure or ground state is in some doubt; see the notes after the results.", "structure": {"cell": {"a": 5.712}, "sites": [["Ni", "8c", 0.25, 0.25, 0.25], ["Zn", "4a", 0, 0, 0], ["Al", "4b", 0.5, 0.5, 0.5]], "relaxed_in": "r²SCAN", "starting_structure": "a calculated one from the Alexandria database"}, "values": {"plasma_frequency_eV": 7.16, "rms_fermi_velocity_1e5_m_per_s": 6.78, "resistivity_times_mean_free_path_1e-16_ohm_m2": 6.72}, "ground_state": {"method": "r²SCAN", "program": "dft", "energy_above_hull_meV_per_atom": 7, "magnetic_order": "none"}, "notes_on_the_results": {"notes": ["On their own k-mesh, these sums have 0.50 states per eV and atom at the Fermi level.", "The remaining notes are on the crystal's structure and ground state.", "Another structure of this formula, one from Alexandria in space group P4/mmm, lies 7 meV per atom below the crystal."]}, "run_times": {"this_property": ["r²SCAN single point with band energies, 3 runs (4 atoms, 1,024 k-points): from 6 s (bands at 72 k-points) to 11 s (bands at 320 k-points) on 4 vCPUs (Intel Xeon), summing to 25 s.", "BoltzTraP2, band interpolation and Boltzmann transport, 2 runs (4 atoms, 3 bands): 9 s (72 irreducible k-points) and 9 s (145 irreducible k-points) on 4 vCPUs (AMD EPYC).", "Together these used 2.9 vCPU-minutes."]}}